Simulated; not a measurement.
{"formula": "LiCe2HfS5", "space_group": "Cmc2_1", "property": "orbital make-up of the electronic states", "method": {"name": "r²SCAN, with Löwdin's projections of the states", "program": "our DFT code", "known_error": "In our tests on 61 crystals, our DFT code and VASP agreed within 0.05 eV on a centre and 1 point on a share nine times in ten, but another choice of orbitals often changes a share by 10 to 60% of itself, and typically moves a centre by 0.1 eV, or by 0.3 for an early metal's d and 0.7 for a metal's p."}, "notes": ["Our DFT code projects the states on free atoms' orbitals, made orthogonal by Löwdin's method, and our own script averages over energy, so counts and shares are approximate.", "A shell's centre is the mean energy of the middle 80% of its filled states, over all its element's atoms, and its marks are the means around their 10% and 90% points. Its count includes its share of the bonds, so a formally empty shell has one too.", "Energies are from the Fermi level, and states are counted down to −12 eV, or −17 for Ce 5d, Hf 5d and S 3p. A shell may have gaps between its marks, so its centre is a mean and needn't be a level. Weight in a distant band can pull a mark far out, and the centre too.", "Densities of states are of both spins, and are converged to about 5%, except beside narrow peaks and in dips. Those at the Fermi level are averaged over about 0.1 eV, so beside a steep edge they take in its tail.", "The rest of the states lies in shells that aren't named, such as most elements' outer s, or in no orbital, as between the atoms. Most metals' empty p shells aren't projected on, so their neighbours' counts and shares take in part of that weight.", "The d shell of Ce is wide enough to take in part of the neighbours' states, so its weight in the filled states and at the Fermi level can be too high.", "These states are calculated without spin–orbit coupling, which would split Ce 4f and Hf 5d.", "The remaining notes are on the crystal's structure and ground state.", "r²SCAN leaves the 4f electron of trivalent Ce at the Fermi level, which can make an insulator a metal. A partly filled 4f shell has several states in r²SCAN, and a calculation can end in one that is up to 0.1 eV per atom above the lowest.", "r²SCAN can give a metal moments that are too large, or that the real one lacks, and can choose the wrong order."], "caution": "The crystal's structure or ground state is in some doubt; see the notes after the results.", "structure": {"cell": {"a": 3.902, "b": 16.454, "c": 11.75}, "sites": [["Li", "4a", 0, 0.0456, 0], ["Ce", "4a", 0, 0.3697, 0.1518], ["Ce", "4a", 0, 0.3912, 0.7668], ["Hf", "4a", 0, 0.3017, 0.4428], ["S", "4a", 0, 0.0045, 0.6814], ["S", "4a", 0, 0.1446, 0.4536], ["S", "4a", 0, 0.1904, 0.0912], ["S", "4a", 0, 0.2146, 0.7953], ["S", "4a", 0, 0.4462, 0.4]], "relaxed_in": "r²SCAN", "starting_structure": "a calculated one from the Alexandria database"}, "values": {"filled_shells": {"Ce 5d": {"electrons_per_atom": 1.7, "centre_eV": null, "lower_mark_eV": null, "upper_mark_eV": -2.3}, "Ce 4f": {"electrons_per_atom": 1.3, "centre_eV": -0.87, "lower_mark_eV": -3.0, "upper_mark_eV": -0.4}, "Hf 5d": {"electrons_per_atom": 2.7, "centre_eV": null, "lower_mark_eV": null, "upper_mark_eV": -1.0}, "S 3p": {"electrons_per_atom": 4.7, "centre_eV": -4.33, "lower_mark_eV": -5.9, "upper_mark_eV": -2.8}}, "states_at_the_fermi_level_per_eV_per_atom": 0.44, "mean_states_per_eV_per_atom_in_ranges_from_the_fermi_level": {"−1.5 to 0 eV": 0.22, "−0.3 to 0 eV": 0.17, "0 to 0.3 eV": 1.25, "0 to 1.5 eV": 2.02}, "shares_at_the_fermi_level_percent": {"Ce 4f": 65, "Hf 5d": 14, "Ce 5d": 13, "S 3p": 4, "the rest": 3}, "states_at_the_fermi_level_per_eV_per_atom_of_its_element": {"Ce 5d": 0.25, "Ce 4f": 1.27, "Hf 5d": 0.57, "S 3p": 0.034}}, "ground_state": {"method": "r²SCAN", "program": "our DFT code", "energy_above_hull_meV_per_atom": 43, "magnetic_order": "ferromagnetic", "kind_of_order_is_decided_in_this_method": false}, "notes_on_the_results": {"notes": ["Part of Ce 5d lies far down, among the s bands, which pull its lower mark down to −13.2 eV, and can pull its centre too, which comes out at −5.35 eV, so neither is given as a value.", "Part of Hf 5d lies far down, among the s bands, which pull its lower mark down to −12.0 eV, and can pull its centre too, which comes out at −5.02 eV, so neither is given as a value.", "Within 1.5 eV of the Fermi level the density of states, per eV and atom and averaged over about 0.1 eV, is highest (4.21) at +1.25 eV. It stays above half of that from +0.98 to +1.48 eV. Unaveraged, it is under 0.002, as in a gap or a very light band, from about −2.18 to −1.33 eV.", "The remaining notes are on the crystal's structure and ground state.", "The magnetic order is undecided, since the lowest states are too close to rank with confidence."]}, "run_times": {"this_property": ["Our DFT code, r²SCAN single point with density of states, with its SCF unconverged (36 atoms, 75 k-points, 432-point k-mesh for the density of states, spin-polarised): 25 min on 16 vCPUs (Intel Xeon).", "Our DFT code, r²SCAN single point with density of states (36 atoms, 75 k-points, 432-point k-mesh for the density of states, spin-polarised): 24 min on 32 vCPUs (AMD EPYC).", "Together these used 20 vCPU-hours."]}}